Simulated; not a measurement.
{"formula": "TaFeB", "space_group": "P-62m", "property": "phonon-limited electrical resistivity", "method": {"name": "An attempt at harmonic phonons and their coupling to the electrons by linear response in r²SCAN, without spin–orbit coupling", "program": "dft", "known_error": "In our tests, several metals that have been made had an imaginary phonon in PBEsol, and of the 48 that didn't, three had one in r²SCAN."}, "notes": ["The run wasn't on the structure given, but on the one to which it relaxes again in r²SCAN without moments.", "The remaining notes are on the crystal's structure and ground state.", "r²SCAN puts the magnetic metals Cr, Fe and Co too low in energy beside many of their compounds, so one that has been made can seem unstable, most of all where that element is among its competing phases.", "r²SCAN can give a metal moments that are too large, or that the real one lacks, and can choose the wrong order."], "caution": "The crystal's structure or ground state is in some doubt; see the notes after the results.", "values": {"resistivity_300K_microohm_cm": null}, "structure": {"cell": {"a": 6.01, "c": 3.157}, "sites": [["Ta", "3f", 0.4093, 0, 0], ["Fe", "3g", 0.7569, 0, 0.5], ["B", "1a", 0, 0, 0], ["B", "2d", "1/3", "2/3", 0.5]], "relaxed_in": "r²SCAN", "starting_structure": "a calculated one from the Materials Project"}, "ground_state": {"method": "r²SCAN", "program": "dft", "energy_above_hull_meV_per_atom": 32, "magnetic_order": "ferrimagnetic"}, "notes_on_the_results": {"notes": ["No value is given. The ground state has moments, which a run in PBEsol didn't keep, and this calculation is of the crystal without them.", "In r²SCAN it has an imaginary harmonic phonon, of 15.7i meV at q = (0.5, 0, 0.5) in the reciprocal axes of the cell that is given. The crystal may distort, or be held by its atoms' own motion, or the functional may be wrong. In that phonon, Fe has 71% of the atoms' mean square displacement and B 25%. That displacement is 71% along c and 29% in the plane of a and b. Of the mean square motion between Fe and its nearest neighbours (B), 4% is along the bonds and the rest across them.", "The remaining notes are on the crystal's structure and ground state.", "Learned potentials relaxed some other structures of this formula and put them higher, and DFT didn't calculate them, so one may still be lower.", "A non-collinear magnetic order, of which none was calculated, is likely to be lower.", "In its magnetic order, a distortion shifts atoms by up to 0.01 Å, which is averaged out in the structure that is given."]}, "run_times": {"this_property": ["r²SCAN single point, 2 runs (9 atoms): 6 s (112 k-points) and 19 s (1,296 k-points) on 4 vCPUs (AMD EPYC).", "r²SCAN relaxation (9 atoms, 432 k-points, 6 steps): 20 s on 4 vCPUs (AMD EPYC).", "r²SCAN DFPT electron–phonon coupling with its ground state, Boltzmann resistivity and Eliashberg equations, stopped early after an imaginary phonon (9 atoms, 432 k-points, 16-point q-mesh): 2.7 min on 60 vCPUs (Intel Xeon).", "Together these used 2.7 vCPU-hours."]}}